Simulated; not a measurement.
{"fragment": "H", "formula": "H", "covered_by": "Br*, 4 in the cell, or 3.6 a nm²", "face": "Mo(110)", "about": "Part of a network of reactions for the thermal atomic layer deposition of Mo on itself. The slab was cut from the crystal at rev-vdW-DF2's lattice (a = 3.149 Å), and is 6.7 Å thick, with its lowest 50% of atoms held. In rev-vdW-DF2's tests of this slab with Cl, CO and an adatom, a finer k-mesh than the energies' moved an energy of adsorption by up to 0.03 eV (1.5%), a wider cell (where the site was the same) by 0.02 eV (0.8%), and more held layers by 0.02 eV (0.9%), where the percentages are of those energies' mean size. ", "method": "Plane-wave PAW DFT in our DFT code. rev-vdW-DF2 made the structures and vibrations, from starts that learned potentials proposed, and r²SCAN+rVV10, optB88-vdW and RPBE are single points on those structures. optB88-vdW is close kin to rev-vdW-DF2, so their agreement shows little. RPBE has no dispersion, so it binds large fragments too weakly, to the slab and to each other. A star marks what is adsorbed. Energies are electronic, with no zero-point energy unless they say so. PET-MAD ran with D3 dispersion. The slab is Mo64, with its lowest 32 atoms held, in a cell of 1.12 nm² by 22.5 Å, with a dipole correction. Its k-mesh is 2×2 shifted for structures and 3×3 for energies, which are extrapolated from a Gaussian smearing of 0.2 eV. Each energy had a search for lower electronic states. rev-vdW-DF2's also tested for a magnet, and the other methods have spin only where it found one. In a bond or a structure the slab's atoms are marked (s) and the layer's (l), and z is from the slab's highest atom under the layer alone. Atoms count as bonded within 1.22 times the sum of their covalent radii plus 0.1 Å, and hollows of different stacking aren't told apart. Wavenumbers are with the slab held still, so by the reduced mass the stretch of a bond to one of its atoms is too low, by up to about half where that atom is much the lighter. The layer is held still too, so the stretch of a heavy atom's bond to one of its light atoms can be several times too low. The layer's copies are spectators, and whatever the equation names is added to them. Every structure has that same count, which stay whole on the slab but are arranged anew, and its energy is taken against the layer alone, as its own search arranged it, which needn't be the lowest way. What is added can squeeze the spectators into the rest of a small cell, which can cost more than on a wide face at this coverage. Only a metal atom that is added, bare or in a complex, may bond to spectators, and not if one of its ligands is their like. Any other bond to one counts as another species, and so as another step. Whether such a layer would form, or last at a process's temperature, isn't tested here.", "the_layer_alone_in_rev-vdW-DF2": {"copies_by_their_bonds": {"Br to 3 Mo": 4}}, "known_errors": ["Against 9 binding energies of H, O and small molecules on Ru, Rh and Ir, derived from measurements, the mean absolute error was 0.33 eV (29% of the mean size) in rev-vdW-DF2, 0.49 (43%) in r²SCAN+rVV10, 0.33 (29%) in optB88-vdW and 0.29 (25%) in RPBE. In rev-vdW-DF2, all of them were too strong. RPBE's error is mostly that of NH₃ and two alkanes, which it binds too weakly or not at all. In rev-vdW-DF2, 7 differences between them of over 0.2 eV (0.61 on average) were 25% off, and 100% had the right sign. So rev-vdW-DF2 missed our pass mark (0.2 eV and 25%, with differences under 50% off and 85% right in sign). Trends between faces are barely tested. No measured case had a halogen, a precursor or a large ligand, or was on Mo or a compound.", "That check is of clean faces. Among spectators only two values were checked, water's binding among O on Ru and CO's barrier to burning among O on Rh (with 0.44 of a layer, against the measured 0.5), and the mean absolute error was 0.18 eV (20% of the mean size) in rev-vdW-DF2, 0.33 (37%) in r²SCAN+rVV10, 0.18 (21%) in optB88-vdW and 0.27 (30%) in RPBE. These are too few for a pass.", "A lower arrangement may exist. A fragment that is no step's reactant has seldom had such a start.", "Of 161 random states and tops on covered faces, a search twice as long from another seed found one lower by over 0.1 eV for 29 (18%), by 1.12 eV at most, and only a higher one for 25. It found one for 1 of the 2 that had none.", "In 14 random cases with no spin in the narrower cells, VASP's r²SCAN+rVV10 gave the saddles' heights over their two ends within 0.008 eV of this program's on average (1.0% of their mean size), and 0.04 eV at worst."], "search": "The learned potential PET-MAD relaxed 56 starts, and then 32 changes to the lowest. Another learned potential relaxed the lowest again. DFT relaxed 5 of the proposed structures.", "reaction": "0.5 H2(g) → H*", "its_energy_eV": {"covered": {"rev-vdW-DF2": -0.67, "r²SCAN+rVV10": -0.79, "optB88-vdW": -0.64, "RPBE": -0.54, "range": "0.25 eV, 38% of their mean size (0.15 eV without RPBE)", "signs": "agree"}, "clean": {"rev-vdW-DF2": -0.7, "r²SCAN+rVV10": -0.81, "optB88-vdW": -0.67, "RPBE": -0.58}}, "rise_from_the_clean_face_eV": {"rev-vdW-DF2": 0.03, "r²SCAN+rVV10": 0.02, "optB88-vdW": 0.03, "RPBE": 0.04, "range": "0.02 eV, of values near zero (0.01 eV without RPBE)", "signs": "too near zero to tell"}, "in_rev-vdW-DF2": {"bonded": "H to 3 Mo", "bonded_on_the_clean_face": "H to 3 Mo", "bonds_to_the_slab_Å": {"H1–Mo(s)": [1.92, 2.01, 2.05]}, "bader_charge_e": -0.45, "work_function_eV": {"the_layer_alone": 4.43, "with_it": 4.44}, "wavenumbers_cm-1": "720 894 1180", "to_the_nearest_spectators_Å": ["H1–Br(l) 3.35", "H1–Br(l) 4.03", "H1–Br(l) 4.60"], "structure_Å": "H1 0.00 0.00 1.08; Mo(s) 1.40 0.90 -0.04; Mo(s) -0.32 -1.72 0.02; Mo(s) -1.27 0.89 -0.06; Br(l) -1.90 -2.58 2.07; Br(l) 3.82 -0.81 2.08; Br(l) -3.67 2.59 2.07"}, "run_times": ["a search for a fragment's layers with the learned potential PET-MAD (78 atoms): 1,186 s on 16 vCPUs (AMD EPYC).", "anneals by molecular dynamics, and relaxations with a learned potential, and not DFT (68 atoms): 87 s on one shared H100.", "relaxations with a learned potential, and not DFT, 2 runs (68 to 69 atoms): 1 s each on one shared H100.", "rev-vdW-DF2 relaxation of a slab in our DFT code, 9 runs (68 to 69 atoms): 43 to 135 s each on 16 vCPUs (AMD EPYC, Intel Xeon).", "rev-vdW-DF2 single point on a slab in our DFT code, with a search for lower electronic states, 3 runs (68 to 69 atoms): 23 to 605 s each on 16 vCPUs (AMD EPYC, Intel Xeon).", "a search for a fragment's poses with the learned potential PET-MAD (65 atoms): 28 s on 16 vCPUs (AMD EPYC).", "a search for a fragment's poses among spectators with the learned potential PET-MAD (69 atoms): 68 s on 16 vCPUs (Intel Xeon).", "r²SCAN+rVV10 single point on a slab in our DFT code, with a search for lower electronic states, 2 runs (68 to 69 atoms): 98 to 391 s each on 16 vCPUs (AMD EPYC, Intel Xeon).", "optB88-vdW single point on a slab in our DFT code, with a search for lower electronic states, 2 runs (68 to 69 atoms): 29 to 47 s each on 16 vCPUs (AMD EPYC).", "RPBE single point on a slab in our DFT code, with a search for lower electronic states, 2 runs (68 to 69 atoms): 28 to 39 s each on 16 vCPUs (AMD EPYC).", "rev-vdW-DF2 force constants of an adsorbate by finite differences in our DFT code (69 atoms): 172 s on 16 vCPUs (Intel Xeon)."]}